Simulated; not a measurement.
{"formula": "C3H6BiN9O", "space_group": "P2_1/c", "property": "effective masses", "method": {"name": "r²SCAN+rVV10 without spin–orbit coupling or phonons, as the bare bands' conductivity masses, averaged over each edge's carriers at 300 K", "program": "The DFT code and BoltzTraP2 26.3.1"}, "notes": ["The layers lie in the bc plane.", "A carrier's mass is the harmonic mean over directions.", "The distance to the next band is the least at one k-point, among the states within 0.1 eV of the edge.", "Spin–orbit coupling on its heavy atoms can change the masses markedly.", "Coordinates of k are in the reciprocal axes of the conventional cell.", "The remaining notes are on the crystal's structure and ground state.", "r²SCAN makes azides too stable beside N₂. So an azide can seem stable though the real one would release energy by giving off N₂.", "The gap in r²SCAN+rVV10 is typically 20 to 30% too narrow, by our tests.", "With spin–orbit coupling a gap in r²SCAN+rVV10 is usually too narrow, so it needn't be nearer the real one than the gap without."], "caution": "Some of these results are doubtful; see the notes after them.", "values": {"electron_mass_mₑ": 2.7, "electron_masses_by_direction_mₑ": {"normal to the ab plane": 1.1, "along b": 4.7, "along a": 30}, "electron_mass_within_layers_mₑ": 1.9, "electron_density_of_states_mass_mₑ": 5.0, "effective_density_of_conduction_states_at_300_K_per_cm3": 2.8e+20, "conduction_bottom_at": "near k = (0.17, 0.01, −0.36)", "distance_to_the_next_conduction_band_eV": 0.0, "hole_mass_mₑ": 4.1, "hole_masses_by_direction_mₑ": {"along b": 2.4, "at 3° from the normal to the ab plane": 3.5, "at 3° from a": 34}, "hole_mass_within_layers_mₑ": 2.8, "hole_density_of_states_mass_mₑ": 4.6, "effective_density_of_valence_states_at_300_K_per_cm3": 2.5e+20, "valence_top_at": "Γ", "distance_to_the_next_valence_band_eV": 0.04}, "structure": {"cell": {"a": 12.708, "b": 11.31, "c": 6.216, "beta": 90.63}, "sites": [["Bi", "4e", 0.1068, 0.1299, 0.3677], ["C", "4e", 0.3448, 0.5466, 0.8868], ["C", "4e", 0.3808, 0.5428, 0.66], ["C", "4e", 0.3943, 0.6349, 0.0354], ["O", "4e", 0.2768, 0.0204, 0.4548], ["N", "4e", 0.0019, 0.2319, 0.068], ["N", "4e", 0.0615, 0.5068, 0.181], ["N", "4e", 0.088, 0.7425, 0.8874], ["N", "4e", 0.1065, 0.4982, 0.3493], ["N", "4e", 0.1516, 0.0083, 0.0111], ["N", "4e", 0.1728, 0.7217, 0.8422], ["N", "4e", 0.209, 0.2295, 0.6627], ["N", "4e", 0.2981, 0.2098, 0.7219], ["N", "4e", 0.3824, 0.1922, 0.779], ["H", "4e", 0.3319, 0.6069, 0.572], ["H", "4e", 0.3394, 0.6588, 0.1615], ["H", "4e", 0.3673, 0.0436, 0.0875], ["H", "4e", 0.4224, 0.7123, 0.9489], ["H", "4e", 0.4624, 0.5713, 0.6469], ["H", "4e", 0.464, 0.5941, 0.1096]], "relaxed_in": "r²SCAN+rVV10", "starting_structure": "a measured one from the Crystallography Open Database"}, "ground_state": {"method": "r²SCAN+rVV10", "program": "dft", "energy_above_hull_meV_per_atom": 388, "magnetic_order": "none"}, "notes_on_the_results": {"notes": ["The remaining notes are on the crystal's structure and ground state.", "The ground state's band edges weren't searched for again with spin–orbit coupling, so its gap with that may be too wide."], "on_the_method": {"known_error": "We have no test on bands as narrow as its holes', whose masses depend strongly on the functional, and whose real carriers often hop as small polarons."}}, "run_times": {"this_property": ["r²SCAN+rVV10 single point with band energies, 7 runs (80 atoms, 12 k-points): from 11 s (bands at 2 k-points) to 1.9 min (bands at 320 k-points) on 16 vCPUs (AMD EPYC), summing to 8.1 min.", "BoltzTraP2, band interpolation and Boltzmann transport (80 atoms, 11 bands, 660 irreducible k-points): 15 s on 4 vCPUs (AMD EPYC).", "Together these used 2.2 vCPU-hours."]}}